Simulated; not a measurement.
{"formula": "CaMoO4", "space_group": "I4_1/a", "property": "the electronic and static permittivities, Born charges and optical vibrations at Γ", "method": {"name": "the dielectric response, starting from the crystal as relaxed in r²SCAN+D4", "program": "our DFT code", "run_in": "r²SCAN+D4", "as_run": ["Our DFT code calculated the response to a field by perturbation theory in r²SCAN, and the vibrations at Γ from displacements in r²SCAN+D4, for the relaxed crystal."], "by_quantity": ["birefringence: r²SCAN, of the electrons alone, at long wavelengths; in size", "electronic permittivity: r²SCAN", "refractive index: r²SCAN, of the electrons alone, at long wavelengths"], "in_general": "Perturbation theory gives the electronic permittivity and, except in most magnets, the Born charges. Where it can't take the ground state's functional, another stands in. Harmonic vibrations give the ions' part. Against measurements, r²SCAN's electronic permittivity was typically 5% off (HSE06's 2%), at worst 31% high or 66% low, and the top frequency 3%. Across 120 crystals, r²SCAN's static permittivity was typically 4% off below 20, and 21% above. Our DFT code gives the electrons' response and force constants. A repeat uses VASP. Our own scripts take slopes where runs give only forces or Berry phases, impose symmetry and sum rules, find the modes, and apply Gonze and Lee's formulas."}, "notes": ["Our DFT code calculated the response to a field by perturbation theory in r²SCAN, and the vibrations at Γ from displacements in r²SCAN+D4, for the relaxed crystal."], "structure": {"origin_choice": 2, "cell": {"a": 5.208, "c": 11.332}, "sites": [["Ca", "4a", 0, 0.25, 0.125], ["Mo", "4b", 0, 0.25, 0.625], ["O", "16f", 0.1519, 0.0072, 0.71]], "relaxed_in": "r²SCAN+D4", "starting_structure": "a measured one from the Crystallography Open Database"}, "values": {"electronic_permittivity": "3.78 (in r²SCAN)", "static_permittivity": 10.8, "refractive_index": "1.943 (in r²SCAN)", "birefringence": "0.003 (in r²SCAN)", "lowest_optical_vibration_at_Γ_in_cm⁻¹": 114, "highest_vibration_at_Γ_without_the_longitudinal_shift_in_cm⁻¹": 898, "highest_vibration_at_Γ_with_the_longitudinal_shift_in_cm⁻¹": 920}, "notes_on_the_results": {"notes": ["Electronic permittivity ε∞, with the ions held: 3.77 in the plane of a and b and 3.78 along c, with a mean of 3.78. Well below the gap and above the vibrations, the mean gives a refractive index of 1.943, and the birefringence is 0.003, with the higher index for a field along c.", "Born charges in e, as means over directions: Ca +2.87, Mo +4.58, O −1.86 (principal values −3.31, −1.22 and −1.06).", "Static permittivity, with the ions free and the cell held: 11.5 in the plane of a and b and 9.37 along c, with a mean of 10.8. Of the 7.02 that the ions add to the mean, 2.69 comes from the vibration at 211 cm⁻¹ (kinetic energy 75% Ca and 16% Mo), 1.17 from that at 152 cm⁻¹ (95% O) and 1.12 from that at 249 cm⁻¹ (80% O and 15% Ca). The polar vibrations' mean frequency, weighted by what each adds and taken over inverse squares, is 221 cm⁻¹.", "Optical vibrations at Γ, without the longitudinal shift, run from 114 to 898 cm⁻¹, and number 33. The lowest one's kinetic energy is 72% Mo and 24% O, and the highest one's 100% O. With the field that a long polar wave brings, the highest frequency in any direction is 920 cm⁻¹, and that vibration's kinetic energy is 79% O and 21% Mo."]}, "run_times": {"this_calculation": ["Our DFT code, r²SCAN+D4 finite-difference Γ-point phonons with their ground state (12 atoms, 75 k-points): 54 s on 16 vCPUs (Intel Xeon).", "Our DFT code, r²SCAN DFPT permittivity and Born charges with their ground state (12 atoms, 75 k-points): 30 s on 16 vCPUs (Intel Xeon).", "Together these used 22 vCPU-minutes."]}}